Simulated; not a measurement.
{"formula": "RbIrSe2", "space_group": "P-3m1", "property": "spin–orbit splittings at the band edges", "method": {"name": "r²SCAN with spin–orbit coupling", "program": "dft", "known_error": "In our tests on 11 semiconductors with no atom heavier than tellurium, r²SCAN's split-off energies were typically 5% under the measured ones (in Carrier and Wei, arXiv:cond-mat/0403409), while its gaps are usually too narrow, and its spin splittings have had only one test against measurement (Sakano et al., arXiv:1205.3005)."}, "notes": ["The bands, and so the gap, were made self-consistent with spin–orbit coupling, with no atom moved.", "The crystal has an inversion, which with time reversal keeps every level twofold, so no band's spins are split.", "Coordinates of k are in the reciprocal axes of the conventional cell.", "The remaining notes are on the crystal's structure and ground state.", "The gap in r²SCAN+rVV10 is typically 20 to 30% too narrow, by our tests."], "values": {"r²SCAN_gap_without_the_coupling_eV": 1.32, "r²SCAN_gap_with_the_coupling_eV": 1.29, "valence_top_at": "near k = (0.17, 0.01, 0.42)", "conduction_bottom_at": "near k = (0.26, 0, 0.36)", "valence_spin_splitting_meV": 0, "valence_spin_splitting_coefficient_α_eV_Å": 0, "conduction_spin_splitting_meV": 0, "conduction_spin_splitting_coefficient_α_eV_Å": 0}, "structure": {"cell": {"a": 3.856, "c": 7.46}, "sites": [["Rb", "1a", 0, 0, 0], ["Ir", "1b", 0, 0, 0.5], ["Se", "2d", "1/3", "2/3", 0.3392]], "relaxed_in": "r²SCAN+rVV10", "starting_structure": "a calculated one from the Alexandria database"}, "ground_state": {"method": "r²SCAN+rVV10", "program": "dft", "energy_above_hull_meV_per_atom": 0, "magnetic_order": "none"}, "notes_on_the_results": {"notes": ["Without the coupling, neither edge is a threefold level that lies clear of the other bands, so no split-off energy is given."]}, "run_times": {"this_property": ["r²SCAN single point, 2 runs (4 atoms): 4 s (108 k-points) and 13 s (450 k-points) on 4 vCPUs (Intel Xeon).", "r²SCAN single point with band energies, 3 runs (4 atoms, 108 k-points): from 6 s (bands at 23 k-points) to 9 s (bands at 71 k-points) on 4 vCPUs (Intel Xeon), summing to 22 s.", "r²SCAN+SOC single point with band energies (4 atoms, 108 k-points, with a search for the band edges over many further k-points): 7 s on 16 vCPUs (Intel Xeon).", "Together these used 4.5 vCPU-minutes."]}}